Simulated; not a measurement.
{"formula": "KCu4Se3", "space_group": "P4/mmm", "property": "orbital make-up of the electronic states", "method": {"name": "r²SCAN, with Löwdin's projections of the states", "program": "our DFT code", "known_error": "In our tests on 61 crystals, our DFT code and VASP agreed within 0.05 eV on a centre and 1 point on a share nine times in ten, but another choice of orbitals often changes a share by 10 to 60% of itself, and typically moves a centre by 0.1 eV, or by 0.3 for an early metal's d and 0.7 for a metal's p."}, "notes": ["Our DFT code projects the states on free atoms' orbitals, made orthogonal by Löwdin's method, and our own script averages over energy, so counts and shares are approximate.", "A shell's centre is the mean energy of the middle 80% of its filled states, over all its element's atoms, and its marks are the means around their 10% and 90% points. Its count includes its share of the bonds, so a formally empty shell has one too.", "Energies are from the Fermi level, and states are counted down to −12 eV, or −17 for K 3p and Se 4p. A shell may have gaps between its marks, so its centre is a mean and needn't be a level. Weight in a distant band can pull a mark far out, and the centre too.", "Densities of states are of both spins, and are converged to about 5%, except beside narrow peaks and in dips. Those at the Fermi level are averaged over about 0.1 eV, so beside a steep edge they take in its tail.", "The empty d shell of K isn't projected on, though those of Ca, Sr and Ba are. So the other atoms' figures take in part of that weight, and can read up to about a fifth higher than they would beside one of those three.", "The rest of the states lies in shells that aren't named, such as most elements' outer s, or in no orbital, as between the atoms. Most metals' empty p shells aren't projected on, so their neighbours' counts and shares take in part of that weight.", "These states are calculated without spin–orbit coupling, which would split Se 4p."], "values": {"filled_shells": {"K 3p": {"electrons_per_atom": 6.0, "centre_eV": -14.51, "lower_mark_eV": -14.7, "upper_mark_eV": -14.2}, "Cu 3d": {"electrons_per_atom": 9.8, "centre_eV": -2.29, "lower_mark_eV": -3.9, "upper_mark_eV": -1.0}, "Se 4p": {"electrons_per_atom": 5.0, "centre_eV": -3.73, "lower_mark_eV": -6.0, "upper_mark_eV": -0.5}}, "states_at_the_fermi_level_per_eV_per_atom": 0.37, "mean_states_per_eV_per_atom_in_ranges_from_the_fermi_level": {"−1.5 to 0 eV": 0.84, "−0.3 to 0 eV": 0.62, "0 to 0.3 eV": 0.28, "0 to 1.5 eV": 0.084}, "shares_at_the_fermi_level_percent": {"Se 4p": 52, "Cu 3d": 44, "the rest": 4}, "states_at_the_fermi_level_per_eV_per_atom_of_its_element": {"Cu 3d": 0.33, "Se 4p": 0.52}}, "structure": {"cell": {"a": 3.975, "c": 9.829}, "sites": [["K", "1a", 0, 0, 0], ["Cu", "4i", 0, 0.5, 0.339], ["Se", "1b", 0, 0, 0.5], ["Se", "2h", 0.5, 0.5, 0.1996]], "relaxed_in": "r²SCAN", "starting_structure": "a measured one from the Crystallography Open Database"}, "ground_state": {"method": "r²SCAN", "program": "our DFT code", "energy_above_hull_meV_per_atom": 13, "magnetic_order": "none"}, "notes_on_the_results": {"notes": ["Within 1.5 eV of the Fermi level the density of states, per eV and atom and averaged over about 0.1 eV, is highest (1.17) at −1.20 eV. Unaveraged, it is under 0.002, as in a gap or a very light band, from about +0.58 to +1.48 eV."]}, "run_times": {"this_property": ["Our DFT code, r²SCAN single point with density of states (8 atoms, 324 k-points, 2,023-point k-mesh for the density of states): 10 s on 16 vCPUs (AMD EPYC)."]}}